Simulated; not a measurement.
{"series": "Ge on Ga in InGaZnO₄", "what_changes": "the dopant's concentration, and with it the shape of its ordered array", "about": "These values are gathered from the members' own records, and the series may have further members that aren't given here. A pair of members is compared in the methods that have both. The methods disagree on it if two put it in opposite orders, each by more than any stated margin, and it's otherwise too close to tell if one is within that margin. Signs are counted likewise. A percentage is null where the mean size is within the margin. Agreement between methods doesn't show that they're right.", "quantities": [{"quantity": "free electrons for each dopant, with holes negative", "methods_and_checks": ["Plane-wave PAW calculations in VASP 6.6.1 (our patched build) of ordered supercells with the undoped lattice, on r²SCAN's structures (with rVV10 in a layered host), with no spin–orbit coupling. Our own script unfolds their bands onto the host's."], "members": [{"member": "4% of the Ga sites (4.9×10²⁰ cm⁻³)", "r²SCAN": 1.0, "TASK": 1.0, "LAK": 1.0}, {"member": "6.25% of the Ga sites (7.7×10²⁰ cm⁻³)", "r²SCAN": 1.0, "TASK": 1.0, "LAK": 1.0}, {"member": "11.1% of the Ga sites (1.4×10²¹ cm⁻³)", "HSE06": 1.0, "r²SCAN": 1.0, "TASK": 1.0, "LAK": 1.0}, {"member": "25% of the Ga sites (3.1×10²¹ cm⁻³)", "note": "In HSE06, r²SCAN, TASK and LAK its effect on the Fermi level is uncertain.", "HSE06": 1.0, "r²SCAN": 1.0, "TASK": 1.0, "LAK": 1.0}], "agreement": {"margin": 0.15, "all methods": {"on_each_member's_sign": {"agree": 4, "disagree": 0}, "on_each_pair's_order": {"agree": 0, "disagree": 0, "too_close_to_tell": 6}}, "TASK against r²SCAN": {"on_each_member's_sign": {"agree": 4, "disagree": 0}, "on_each_pair's_order": {"agree": 0, "disagree": 0, "too_close_to_tell": 6}, "mean_difference": 0.0, "mean_absolute_difference_as_percent_of_the_mean_size": 0.0, "mean_absolute_difference_in_changes_between_members_as_percent_of_their_mean_size": null}, "LAK against r²SCAN": {"on_each_member's_sign": {"agree": 4, "disagree": 0}, "on_each_pair's_order": {"agree": 0, "disagree": 0, "too_close_to_tell": 6}, "mean_difference": 0.0, "mean_absolute_difference_as_percent_of_the_mean_size": 0.0, "mean_absolute_difference_in_changes_between_members_as_percent_of_their_mean_size": null}, "HSE06 against r²SCAN": {"on_each_member's_sign": {"agree": 2, "disagree": 0}, "on_each_pair's_order": {"agree": 0, "disagree": 0, "too_close_to_tell": 1}, "mean_difference": 0.0, "mean_absolute_difference_as_percent_of_the_mean_size": 0.0, "mean_absolute_difference_in_changes_between_members_as_percent_of_their_mean_size": null}}}, {"quantity": "the change in the gap between the host's band edges, at the undoped lattice, in eV", "methods_and_checks": ["Plane-wave PAW calculations in VASP 6.6.1 (our patched build) of ordered supercells with the undoped lattice, on r²SCAN's structures (with rVV10 in a layered host), with no spin–orbit coupling. Our own script unfolds their bands onto the host's. None of these functionals has the carriers' dynamical screening, which narrows a real doped crystal's gap, and only the hybrid has part of their exchange. The gap's narrowing by carriers missed our check: for Si in β-Ga₂O₃ and Zn in GaAs, HSE06 gave only about 12% of that inferred from measurements, and the meta-GGAs about 5%. For 11 isovalent dopants in tetrahedral hosts and In₂O₃, HSE06's change of gap, with the lattice free, always had the measured sign, and a median error of 0.02 eV, or 18% (15 to 34% in the meta-GGAs). It missed our check on the differences between one host's dopants. The array's shape matters. For 147 dopants in two shapes of cell, scaled to one concentration, r²SCAN's change of gap differed by a median of 0.012 eV (28% of it), and for one in ten by over 0.04 eV, or more than its own size. The edges are the host's own, at 0.33 of the way from Γ to Z and at Γ, and each is the mean of any states that the dopant splits, at one k-point of the cell. Its own states, a split-off one or another valley may lie further into the gap."], "members": [{"member": "4% of the Ga sites (4.9×10²⁰ cm⁻³)", "r²SCAN": -0.042, "TASK": -0.062, "LAK": -0.037}, {"member": "6.25% of the Ga sites (7.7×10²⁰ cm⁻³)", "r²SCAN": -0.054, "TASK": -0.086, "LAK": -0.046}, {"member": "11.1% of the Ga sites (1.4×10²¹ cm⁻³)", "HSE06": -0.211, "r²SCAN": -0.08, "TASK": -0.126, "LAK": -0.066}, {"member": "25% of the Ga sites (3.1×10²¹ cm⁻³)", "note": "In HSE06, r²SCAN, TASK and LAK its effect on the Fermi level is uncertain.", "HSE06": -0.423, "r²SCAN": -0.178, "TASK": -0.277, "LAK": -0.149}], "agreement": {"margin": 0.01, "all methods": {"on_each_member's_sign": {"agree": 4, "disagree": 0}, "on_each_pair's_order": {"agree": 5, "disagree": 0, "too_close_to_tell": 1}}, "TASK against r²SCAN": {"on_each_member's_sign": {"agree": 4, "disagree": 0}, "on_each_pair's_order": {"agree": 6, "disagree": 0}, "mean_difference": -0.0493, "mean_absolute_difference_as_percent_of_the_mean_size": 55.6, "mean_absolute_difference_in_changes_between_members_as_percent_of_their_mean_size": 57.8}, "LAK against r²SCAN": {"on_each_member's_sign": {"agree": 4, "disagree": 0}, "on_each_pair's_order": {"agree": 5, "disagree": 0, "too_close_to_tell": 1}, "mean_difference": 0.014, "mean_absolute_difference_as_percent_of_the_mean_size": 15.8, "mean_absolute_difference_in_changes_between_members_as_percent_of_their_mean_size": 18.0}, "HSE06 against r²SCAN": {"on_each_member's_sign": {"agree": 2, "disagree": 0}, "on_each_pair's_order": {"agree": 1, "disagree": 0}, "mean_difference": -0.188, "mean_absolute_difference_as_percent_of_the_mean_size": 145.7, "mean_absolute_difference_in_changes_between_members_as_percent_of_their_mean_size": 116.3}}}, {"quantity": "the change in the gap once the lattice is free, in eV", "methods_and_checks": ["Plane-wave PAW calculations in VASP 6.6.1 (our patched build) of ordered supercells with the undoped lattice, on r²SCAN's structures (with rVV10 in a layered host), with no spin–orbit coupling. Our own script unfolds their bands onto the host's. None of these functionals has the carriers' dynamical screening, which narrows a real doped crystal's gap, and only the hybrid has part of their exchange. The gap's narrowing by carriers missed our check: for Si in β-Ga₂O₃ and Zn in GaAs, HSE06 gave only about 12% of that inferred from measurements, and the meta-GGAs about 5%. For 11 isovalent dopants in tetrahedral hosts and In₂O₃, HSE06's change of gap, with the lattice free, always had the measured sign, and a median error of 0.02 eV, or 18% (15 to 34% in the meta-GGAs). It missed our check on the differences between one host's dopants. The array's shape matters. For 147 dopants in two shapes of cell, scaled to one concentration, r²SCAN's change of gap differed by a median of 0.012 eV (28% of it), and for one in ten by over 0.04 eV, or more than its own size. The edges are the host's own, at 0.33 of the way from Γ to Z and at Γ, and each is the mean of any states that the dopant splits, at one k-point of the cell. Its own states, a split-off one or another valley may lie further into the gap. To that is added the undoped host's change of gap, in r²SCAN, under the strain that would free the doped cell."], "members": [{"member": "4% of the Ga sites (4.9×10²⁰ cm⁻³)", "r²SCAN": -0.047, "TASK": -0.068, "LAK": -0.042}, {"member": "6.25% of the Ga sites (7.7×10²⁰ cm⁻³)", "r²SCAN": -0.063, "TASK": -0.094, "LAK": -0.055}, {"member": "11.1% of the Ga sites (1.4×10²¹ cm⁻³)", "HSE06": -0.226, "r²SCAN": -0.095, "TASK": -0.141, "LAK": -0.08}, {"member": "25% of the Ga sites (3.1×10²¹ cm⁻³)", "note": "In HSE06, r²SCAN, TASK and LAK its effect on the Fermi level is uncertain.", "HSE06": -0.457, "r²SCAN": -0.212, "TASK": -0.311, "LAK": -0.183}], "agreement": {"margin": 0.01, "all methods": {"on_each_member's_sign": {"agree": 4, "disagree": 0}, "on_each_pair's_order": {"agree": 6, "disagree": 0}}, "TASK against r²SCAN": {"on_each_member's_sign": {"agree": 4, "disagree": 0}, "on_each_pair's_order": {"agree": 6, "disagree": 0}, "mean_difference": -0.0493, "mean_absolute_difference_as_percent_of_the_mean_size": 47.2, "mean_absolute_difference_in_changes_between_members_as_percent_of_their_mean_size": 47.2}, "LAK against r²SCAN": {"on_each_member's_sign": {"agree": 4, "disagree": 0}, "on_each_pair's_order": {"agree": 6, "disagree": 0}, "mean_difference": 0.0142, "mean_absolute_difference_as_percent_of_the_mean_size": 13.7, "mean_absolute_difference_in_changes_between_members_as_percent_of_their_mean_size": 15.0}, "HSE06 against r²SCAN": {"on_each_member's_sign": {"agree": 2, "disagree": 0}, "on_each_pair's_order": {"agree": 1, "disagree": 0}, "mean_difference": -0.188, "mean_absolute_difference_as_percent_of_the_mean_size": 122.5, "mean_absolute_difference_in_changes_between_members_as_percent_of_their_mean_size": 97.4}}}, {"quantity": "the Fermi level's depth into the conduction band, in eV", "methods_and_checks": ["Plane-wave PAW calculations in VASP 6.6.1 (our patched build) of ordered supercells with the undoped lattice, on r²SCAN's structures (with rVV10 in a layered host), with no spin–orbit coupling. Our own script unfolds their bands onto the host's. The rise of the absorption edge, or of the Fermi level over the valence edge, missed our check: for 10 donors in oxides and GaN, HSE06's was always above the measured one, by a median of 0.24 eV, or 82%, and the meta-GGAs' by 0.23 to 0.29 eV. It had the right order in 39 of the 41 pairs of one lab's samples that differ by over 0.05 eV. Between two shapes of cell, for 120 donors and acceptors in r²SCAN, the dopant's effect on the Fermi level differed by a median of 0.006 eV (2% of its depth), and for one in ten by over 0.04 eV (9%). Its effect on the mass differed by under 4% of the mass for nine in ten."], "members": [{"member": "4% of the Ga sites (4.9×10²⁰ cm⁻³)", "r²SCAN": 0.789, "TASK": 0.715, "LAK": 0.763}, {"member": "6.25% of the Ga sites (7.7×10²⁰ cm⁻³)", "r²SCAN": 1.004, "TASK": 0.922, "LAK": 0.974}, {"member": "11.1% of the Ga sites (1.4×10²¹ cm⁻³)", "HSE06": 1.373, "r²SCAN": 1.341, "TASK": 1.252, "LAK": 1.31}, {"member": "25% of the Ga sites (3.1×10²¹ cm⁻³)", "note": "In HSE06, r²SCAN, TASK and LAK its effect on the Fermi level is uncertain.", "HSE06": 2.076, "r²SCAN": 1.955, "TASK": 1.882, "LAK": 1.924}], "agreement": {"margin": 0.03, "all methods": {"on_each_member's_sign": {"agree": 4, "disagree": 0}, "on_each_pair's_order": {"agree": 6, "disagree": 0}}, "TASK against r²SCAN": {"on_each_member's_sign": {"agree": 4, "disagree": 0}, "on_each_pair's_order": {"agree": 6, "disagree": 0}, "mean_difference": -0.0795, "mean_absolute_difference_as_percent_of_the_mean_size": 6.2, "mean_absolute_difference_in_changes_between_members_as_percent_of_their_mean_size": 1.5}, "LAK against r²SCAN": {"on_each_member's_sign": {"agree": 4, "disagree": 0}, "on_each_pair's_order": {"agree": 6, "disagree": 0}, "mean_difference": -0.0295, "mean_absolute_difference_as_percent_of_the_mean_size": 2.3, "mean_absolute_difference_in_changes_between_members_as_percent_of_their_mean_size": 0.4}, "HSE06 against r²SCAN": {"on_each_member's_sign": {"agree": 2, "disagree": 0}, "on_each_pair's_order": {"agree": 1, "disagree": 0}, "mean_difference": 0.0765, "mean_absolute_difference_as_percent_of_the_mean_size": 4.6, "mean_absolute_difference_in_changes_between_members_as_percent_of_their_mean_size": 14.5}}}, {"quantity": "the electrons' optical mass, in free electron masses", "methods_and_checks": ["Plane-wave PAW calculations in VASP 6.6.1 (our patched build) of ordered supercells with the undoped lattice, on r²SCAN's structures (with rVV10 in a layered host), with no spin–orbit coupling. Our own script unfolds their bands onto the host's. The masses missed our check against measured plasma energies: for 10 pairs of host and dopant, HSE06's median error was 32%, and the meta-GGAs' 19 to 34%. In HSE06, Mo in In₂O₃ got no mass, and counts as a miss. P in Ge was within 1%, Sn in In₂O₃ about 10% too light, C in GaAs 45% too heavy, and Nb in SrTiO₃ 65% too light. Two labs' masses for Al in ZnO themselves differ by a factor of 1.8. Between two shapes of cell, for 120 donors and acceptors in r²SCAN, the dopant's effect on the Fermi level differed by a median of 0.006 eV (2% of its depth), and for one in ten by over 0.04 eV (9%). Its effect on the mass differed by under 4% of the mass for nine in ten."], "members": [{"member": "4% of the Ga sites (4.9×10²⁰ cm⁻³)", "r²SCAN": 0.352, "TASK": 0.365, "LAK": 0.357}, {"member": "6.25% of the Ga sites (7.7×10²⁰ cm⁻³)", "r²SCAN": 0.387, "TASK": 0.396, "LAK": 0.39}, {"member": "11.1% of the Ga sites (1.4×10²¹ cm⁻³)", "HSE06": 0.439, "r²SCAN": 0.462, "TASK": 0.468, "LAK": 0.461}, {"member": "25% of the Ga sites (3.1×10²¹ cm⁻³)", "note": "In HSE06, r²SCAN, TASK and LAK its effect on the Fermi level is uncertain.", "HSE06": 0.604, "r²SCAN": 0.653, "TASK": 0.641, "LAK": 0.64}], "agreement": {"margin": 0.05, "all methods": {"on_each_member's_sign": {"agree": 4, "disagree": 0}, "on_each_pair's_order": {"agree": 5, "disagree": 0, "too_close_to_tell": 1}}, "TASK against r²SCAN": {"on_each_member's_sign": {"agree": 4, "disagree": 0}, "on_each_pair's_order": {"agree": 5, "disagree": 0, "too_close_to_tell": 1}, "mean_difference": 0.004, "mean_absolute_difference_as_percent_of_the_mean_size": 2.2, "mean_absolute_difference_in_changes_between_members_as_percent_of_their_mean_size": 8.0}, "LAK against r²SCAN": {"on_each_member's_sign": {"agree": 4, "disagree": 0}, "on_each_pair's_order": {"agree": 5, "disagree": 0, "too_close_to_tell": 1}, "mean_difference": -0.0015, "mean_absolute_difference_as_percent_of_the_mean_size": 1.2, "mean_absolute_difference_in_changes_between_members_as_percent_of_their_mean_size": 5.9}, "HSE06 against r²SCAN": {"on_each_member's_sign": {"agree": 2, "disagree": 0}, "on_each_pair's_order": {"agree": 1, "disagree": 0}, "mean_difference": -0.036, "mean_absolute_difference_as_percent_of_the_mean_size": 6.5, "mean_absolute_difference_in_changes_between_members_as_percent_of_their_mean_size": 13.6}}}, {"quantity": "the electrons' optical mass over that of the undoped host's rigid bands with as many, less one, in %", "methods_and_checks": ["Plane-wave PAW calculations in VASP 6.6.1 (our patched build) of ordered supercells with the undoped lattice, on r²SCAN's structures (with rVV10 in a layered host), with no spin–orbit coupling. Our own script unfolds their bands onto the host's. Between two shapes of cell, for 120 donors and acceptors in r²SCAN, the dopant's effect on the Fermi level differed by a median of 0.006 eV (2% of its depth), and for one in ten by over 0.04 eV (9%). Its effect on the mass differed by under 4% of the mass for nine in ten."], "members": [{"member": "4% of the Ga sites (4.9×10²⁰ cm⁻³)", "r²SCAN": -1.0, "TASK": -1.0, "LAK": -1.0}, {"member": "6.25% of the Ga sites (7.7×10²⁰ cm⁻³)", "r²SCAN": -1.0, "TASK": -1.0, "LAK": -1.0}, {"member": "11.1% of the Ga sites (1.4×10²¹ cm⁻³)", "HSE06": -3.0, "r²SCAN": -1.0, "TASK": -1.0, "LAK": -1.0}, {"member": "25% of the Ga sites (3.1×10²¹ cm⁻³)", "note": "In HSE06, r²SCAN, TASK and LAK its effect on the Fermi level is uncertain.", "HSE06": -5.0, "r²SCAN": 0.0, "TASK": -2.0, "LAK": 0.0}], "agreement": {"margin": 8.0, "all methods": {"on_each_member's_sign": {"agree": 0, "disagree": 0, "too_close_to_tell": 4}, "on_each_pair's_order": {"agree": 0, "disagree": 0, "too_close_to_tell": 6}}, "TASK against r²SCAN": {"on_each_member's_sign": {"agree": 0, "disagree": 0, "too_close_to_tell": 4}, "on_each_pair's_order": {"agree": 0, "disagree": 0, "too_close_to_tell": 6}, "mean_difference": -0.5, "mean_absolute_difference_as_percent_of_the_mean_size": null, "mean_absolute_difference_in_changes_between_members_as_percent_of_their_mean_size": null}, "LAK against r²SCAN": {"on_each_member's_sign": {"agree": 0, "disagree": 0, "too_close_to_tell": 4}, "on_each_pair's_order": {"agree": 0, "disagree": 0, "too_close_to_tell": 6}, "mean_difference": 0.0, "mean_absolute_difference_as_percent_of_the_mean_size": null, "mean_absolute_difference_in_changes_between_members_as_percent_of_their_mean_size": null}, "HSE06 against r²SCAN": {"on_each_member's_sign": {"agree": 0, "disagree": 0, "too_close_to_tell": 2}, "on_each_pair's_order": {"agree": 0, "disagree": 0, "too_close_to_tell": 1}, "mean_difference": -3.5, "mean_absolute_difference_as_percent_of_the_mean_size": null, "mean_absolute_difference_in_changes_between_members_as_percent_of_their_mean_size": null}}}, {"quantity": "the rise of the vertical absorption edge with electrons, at the undoped lattice, in eV", "methods_and_checks": ["Plane-wave PAW calculations in VASP 6.6.1 (our patched build) of ordered supercells with the undoped lattice, on r²SCAN's structures (with rVV10 in a layered host), with no spin–orbit coupling. Our own script unfolds their bands onto the host's. None of these functionals has the carriers' dynamical screening, which narrows a real doped crystal's gap, and only the hybrid has part of their exchange. The rise of the absorption edge, or of the Fermi level over the valence edge, missed our check: for 10 donors in oxides and GaN, HSE06's was always above the measured one, by a median of 0.24 eV, or 82%, and the meta-GGAs' by 0.23 to 0.29 eV. It had the right order in 39 of the 41 pairs of one lab's samples that differ by over 0.05 eV."], "members": [{"member": "4% of the Ga sites (4.9×10²⁰ cm⁻³)", "r²SCAN": 0.75, "TASK": 0.655, "LAK": 0.728}, {"member": "6.25% of the Ga sites (7.7×10²⁰ cm⁻³)", "r²SCAN": 0.952, "TASK": 0.839, "LAK": 0.93}, {"member": "11.1% of the Ga sites (1.4×10²¹ cm⁻³)", "HSE06": 1.17, "r²SCAN": 1.269, "TASK": 1.138, "LAK": 1.253}, {"member": "25% of the Ga sites (3.1×10²¹ cm⁻³)", "note": "In HSE06, r²SCAN, TASK and LAK its effect on the Fermi level is uncertain.", "HSE06": 1.656, "r²SCAN": 1.779, "TASK": 1.608, "LAK": 1.777}], "agreement": {"margin": 0.03, "all methods": {"on_each_member's_sign": {"agree": 4, "disagree": 0}, "on_each_pair's_order": {"agree": 6, "disagree": 0}}, "TASK against r²SCAN": {"on_each_member's_sign": {"agree": 4, "disagree": 0}, "on_each_pair's_order": {"agree": 6, "disagree": 0}, "mean_difference": -0.127, "mean_absolute_difference_as_percent_of_the_mean_size": 10.7, "mean_absolute_difference_in_changes_between_members_as_percent_of_their_mean_size": 7.2}, "LAK against r²SCAN": {"on_each_member's_sign": {"agree": 4, "disagree": 0}, "on_each_pair's_order": {"agree": 6, "disagree": 0}, "mean_difference": -0.0155, "mean_absolute_difference_as_percent_of_the_mean_size": 1.3, "mean_absolute_difference_in_changes_between_members_as_percent_of_their_mean_size": 1.9}, "HSE06 against r²SCAN": {"on_each_member's_sign": {"agree": 2, "disagree": 0}, "on_each_pair's_order": {"agree": 1, "disagree": 0}, "mean_difference": -0.111, "mean_absolute_difference_as_percent_of_the_mean_size": 7.3, "mean_absolute_difference_in_changes_between_members_as_percent_of_their_mean_size": 4.7}}}, {"quantity": "the lattice's mean linear strain over the dopants' density, in Å³", "methods_and_checks": ["r²SCAN in VASP 6.6.1 (our patched build): the stress of an ordered supercell, relaxed at the undoped lattice, over the host's stiffness. Against measured lattices, for 17 dopants in Si, Ge, diamond, GaAs, GaSb and two oxides, the median error in the strain over the dopants' density was 0.25 Å³, or 9%, with every sign right, which passed our check. In those oxides, Nb's in SrTiO₃ was 1% too large, and Sn's in In₂O₃ 37% too small. It has no layered host."], "members": [{"member": "4% of the Ga sites (4.9×10²⁰ cm⁻³)", "r²SCAN": 1.28}, {"member": "6.25% of the Ga sites (7.7×10²⁰ cm⁻³)", "r²SCAN": 1.24}, {"member": "11.1% of the Ga sites (1.4×10²¹ cm⁻³)", "r²SCAN": 1.22}, {"member": "25% of the Ga sites (3.1×10²¹ cm⁻³)", "note": "In HSE06, r²SCAN, TASK and LAK its effect on the Fermi level is uncertain.", "r²SCAN": 1.19}]}]}